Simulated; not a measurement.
{"formula": "C8H10Cl2O4Pb2", "space_group": "P2_1/c", "property": "electric field gradients and quadrupole couplings", "method": {"name": "r²SCAN+rVV10", "program": "dft", "known_error": "In our tests on 74 crystals, 83 quadrupole couplings of various elements lay typically 10% from the measured ones, and within 25% four times in five, though small ones can be far off."}, "notes": ["The gradients are for atoms at rest. Vzz is the tensor's principal value of largest size. A coupling is the size of eQVzz/h, for the isotope's tabulated quadrupole moment Q (Stone, IAEA, INDC(NDS)-0833, 2021). A site's number counts its element's sites in the structure's order.", "Spin–orbit coupling is left out, which can move the gradients at and beside Pb. In our tests it moved some heavy elements' by next to nothing, and Bi's in Bi₂Se₃ by over half.", "We haven't compared a gradient at Pb with measurement, so the known error doesn't cover it.", "Our tests had no ²H. Where water or a CH₃, NH₃ or NH₄ group turns, a measured coupling is an average, and can be far smaller.", "The remaining notes are on the crystal's structure and ground state.", "The gap in r²SCAN+rVV10 is typically 20 to 30% too narrow, by our tests.", "With spin–orbit coupling a gap in r²SCAN+rVV10 is usually too narrow, so it needn't be nearer the real one than the gap without."], "caution": "Some of these results are doubtful; see the notes after them.", "structure": {"cell": {"a": 9.737, "b": 8.886, "c": 6.57, "beta": 96.23}, "sites": [["Pb", "4e", 0.0629, 0.1234, 0.2559], ["H", "4e", 0.2901, 0.579, 0.6533], ["H", "4e", 0.3567, 0.6049, 0.3072], ["H", "4e", 0.3726, 0.099, 0.1817], ["H", "4e", 0.4801, 0.0995, 0.6444], ["H", "4e", 0.4897, 0.2053, 0.8715], ["C", "4e", 0.2294, 0.0841, 0.7961], ["C", "4e", 0.3632, 0.0079, 0.8776], ["C", "4e", 0.3765, 0.5123, 0.6101], ["C", "4e", 0.4888, 0.0901, 0.8111], ["O", "4e", 0.1212, 0.0637, 0.8892], ["O", "4e", 0.226, 0.1673, 0.6409], ["Cl", "4e", 0.1353, 0.679, 0.9631]], "relaxed_in": "r²SCAN+rVV10", "starting_structure": "a measured one from the Crystallography Open Database"}, "values": {"sites": {"Pb": {"Vzz_1e21_V_per_m2": 11.1, "asymmetry": 0.45}, "H1": {"Vzz_1e21_V_per_m2": 2.71, "asymmetry": 0.02, "isotope": "2H", "quadrupole_coupling_size_MHz": 0.187, "highest_NQR_line_MHz": 0.141}, "H2": {"Vzz_1e21_V_per_m2": 2.59, "asymmetry": 0.01, "isotope": "2H", "quadrupole_coupling_size_MHz": 0.179, "highest_NQR_line_MHz": 0.135}, "H3": {"Vzz_1e21_V_per_m2": 2.66, "asymmetry": 0.01, "isotope": "2H", "quadrupole_coupling_size_MHz": 0.184, "highest_NQR_line_MHz": 0.138}, "H4": {"Vzz_1e21_V_per_m2": 2.78, "asymmetry": 0.01, "isotope": "2H", "quadrupole_coupling_size_MHz": 0.192, "highest_NQR_line_MHz": 0.145}, "H5": {"Vzz_1e21_V_per_m2": 2.7, "asymmetry": 0.02, "isotope": "2H", "quadrupole_coupling_size_MHz": 0.187, "highest_NQR_line_MHz": 0.141}, "C1": {"Vzz_1e21_V_per_m2": 4.37, "asymmetry": 0.56}, "C2": {"Vzz_1e21_V_per_m2": 0.72, "asymmetry": 0.17}, "C3": {"Vzz_1e21_V_per_m2": -0.78, "asymmetry": 0.76}, "C4": {"Vzz_1e21_V_per_m2": -0.56, "asymmetry": 0.89}, "O1": {"Vzz_1e21_V_per_m2": -13.4, "asymmetry": 0.6, "isotope": "17O", "quadrupole_coupling_size_MHz": 8.31, "highest_NQR_line_MHz": 2.35}, "O2": {"Vzz_1e21_V_per_m2": -13.3, "asymmetry": 0.34, "isotope": "17O", "quadrupole_coupling_size_MHz": 8.22, "highest_NQR_line_MHz": 2.41}, "Cl": {"Vzz_1e21_V_per_m2": -3.61, "asymmetry": 0.37, "Vzz_axis": "at 60° to the line to its nearest atom, an H", "isotope": "35Cl", "quadrupole_coupling_size_MHz": 7.13, "highest_NQR_line_MHz": 3.65}}}, "ground_state": {"method": "r²SCAN+rVV10", "program": "dft", "energy_above_hull_meV_per_atom": 88, "magnetic_order": "none"}, "notes_on_the_results": {"notes": ["By Löwdin's projections, Cl's p orbital along the axis of Vzz holds 1.87 electrons, and the two across it 1.81 each on average. These counts move charge from anions to cations, so they compare only between sites with like neighbours, and to about 0.03 electron. In our tests an imbalance of under 0.2 electron followed the gradient poorly.", "Where the asymmetry is near 1, Vzz's sign and axis say little."]}, "run_times": {"this_property": ["r²SCAN+rVV10 single point with electric field gradients (52 atoms, 72 k-points): 21 s on 16 vCPUs (AMD EPYC).", "r²SCAN+rVV10 single point (52 atoms, 72 k-points): 26 s on 16 vCPUs (AMD EPYC).", "Together these used 13 vCPU-minutes."]}}